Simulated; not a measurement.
{"step": "OH* → H* + O*", "face": "Rh(111)", "about": "Part of a network of reactions for the thermal atomic layer deposition of Rh on itself. The slab was cut from the crystal at rev-vdW-DF2's lattice (a = 3.811 Å), and is 6.6 Å thick, with its lowest 50% of atoms held. In rev-vdW-DF2's tests of this slab with Cl, CO and an adatom, a finer k-mesh than the energies' moved an energy of adsorption by up to 0.01 eV (0.6%), a wider cell (where the site was the same) by 0.04 eV (2.1%), and more held layers by 0.06 eV (3.0%), where the percentages are of those energies' mean size. The clean slab has no moment in rev-vdW-DF2, but r²SCAN+rVV10 has a magnetic state that is 3 meV an atom lower, which isn't used.", "method": "Plane-wave PAW DFT in our DFT code. rev-vdW-DF2 made the structures and vibrations, from starts that learned potentials proposed, and r²SCAN+rVV10, optB88-vdW and RPBE are single points on those structures. optB88-vdW is close kin to rev-vdW-DF2, so their agreement shows little, and RPBE has no dispersion, so it binds large fragments too weakly. A star marks what is adsorbed. Each fragment is alone in its cell on a clean face, where a film that grows is crowded and rough. Energies are electronic, with no zero-point energy unless they say so. The slab is Rh64, with its lowest 32 atoms held, in a cell of 1.01 nm² by 22.5 Å, with a dipole correction. Its k-mesh is 2×2 shifted for structures and 3×3 shifted for energies, which are extrapolated from a Gaussian smearing of 0.2 eV. Each energy had a search for lower electronic states. rev-vdW-DF2's also tested for a magnet, and the other methods have spin only where it found one. Wavenumbers are with the slab held still, so by the reduced mass the stretch of a bond to one of its atoms is too low, by up to about half where that atom is much the lighter. Reactants and products are each at their lowest found, and apart, from runs that aren't among those timed here. Atoms count as bonded within 1.22 times the sum of their covalent radii plus 0.1 Å, and hollows of different stacking aren't told apart.", "search": "The learned potential PET-MAD began 18 scans and 40 guesses with the bonds half made, and refined the lowest, which it also tried at 24 other places. Another learned potential climbed from 32 copies of the lowest tops. DFT tried 3 of the lowest paths, and a lower one may exist. Moves between sites and conformers are taken to be faster than the step. One calculator jumped between all these structures, which is the likely cause of any warning on its trajectory's energy.", "known_errors": ["Against 15 barriers of small molecules on Ru, Rh, Ir and NiAl, derived from measurements (three are those of functionals that match molecular beams, one of them RPBE), the mean absolute error was 0.41 eV (46% of the mean size) in rev-vdW-DF2, 0.50 (55%) in r²SCAN+rVV10, 0.35 (39%) in optB88-vdW and 0.16 (18%) in RPBE. On average rev-vdW-DF2 put the 7 from the gas 0.56 eV (77%) too low, the 5 splittings on the surface 0.29 eV (31%) too low and the 3 recombinations 0.28 eV (22%) too high. In rev-vdW-DF2, 29 differences between them of over 0.2 eV (0.87 on average) were 58% off, and 86% had the right sign. So rev-vdW-DF2 missed our pass mark (0.2 eV and 25%, with differences under 50% off and 85% right in sign). RPBE met it. Trends between faces are barely tested. No measured case had a halogen, a precursor or a large ligand, or was on Mo or a silicide.", "A random 162 steps were searched again on PET-MAD alone, about three times as hard and from another seed. In rev-vdW-DF2 its top was over 0.1 eV lower (about 14% of a typical barrier) in 24, and that much higher in 11. Only 10 of the lower ones were converged saddles that lead to the products, and those were at most 0.5 eV lower.", "As a test of the program alone, VASP made r²SCAN+rVV10 single points on the same structures for 1099 steps of smaller fragments without spin. Its barriers differed from our DFT code's by a mean 0.004 eV (0.6% of their mean size), and by at most 0.03."], "outcome": "The top is a saddle that was converged on DFT's forces, with a negative curvature along its mode. DFT relaxations from its two sides gave the structures before and after it. Those could stop at 0.05 eV/Å, so either may be a shelf and no true minimum.", "top_above_the_reactants_eV": {"rev-vdW-DF2": 1.0, "r²SCAN+rVV10": 1.11, "optB88-vdW": 1.05, "RPBE": 0.97, "range": "0.14 eV, 14% of their mean size (0.11 eV without RPBE)"}, "reaction_energy_eV": {"rev-vdW-DF2": -0.29, "r²SCAN+rVV10": -0.29, "optB88-vdW": -0.25, "RPBE": -0.3, "range": "0.05 eV, 18% of their mean size (0.04 eV without RPBE)", "signs": "agree"}, "rates": {"about": "By transition-state theory, at kT/h over the highest in free energy of the top and the two sides, with no tunnelling, diffusion or count of equivalent paths. Where two fragments meet, a constant is per site, and is to be multiplied by both coverages. The adsorbate's atoms vibrate harmonically on a rigid slab, with imaginary modes and those under 50 cm⁻¹ raised to that, which understates the entropy of what is loosely bound.", "°C": [200, 300, 400], "forward": {"rev-vdW-DF2_zero_point_change_to_the_top_eV": -0.19, "rev-vdW-DF2_prefactor_over_the_top_at_300_°C_per_s": "9.6e+12", "log10_rate_constant_per_s": {"rev-vdW-DF2": [4.3, 5.8, 6.9], "r²SCAN+rVV10": [3.1, 4.8, 6.1], "optB88-vdW": [3.8, 5.4, 6.6], "RPBE": [4.6, 6.1, 7.1], "range": [1.5, 1.3, 1.0], "range_without_RPBE": [1.2, 1.0, 0.8]}}, "backward": {"rev-vdW-DF2_zero_point_change_to_the_top_eV": -0.09, "rev-vdW-DF2_prefactor_over_the_top_at_300_°C_per_s": "2.9e+13", "log10_rate_constant_per_s": {"rev-vdW-DF2": [0.6, 2.9, 4.5], "r²SCAN+rVV10": [-0.6, 1.9, 3.7], "optB88-vdW": [0.4, 2.8, 4.4], "RPBE": [0.8, 3.1, 4.7], "range": [1.4, 1.2, 1.0], "range_without_RPBE": [1.2, 1.0, 0.8]}}}, "in_rev-vdW-DF2": {"apart": {"OH*": "O to 3 Rh", "H*": "H to 3 Rh", "O*": "O to 3 Rh"}, "along_the_path": {"before": {"eV_against_the_top_on_the_structures_mesh": -0.94, "parting_O1–H2_Å": 0.98, "bonded": "O to 2 Rh"}, "top": {"eV_against_the_top_on_the_structures_mesh": 0.0, "parting_O1–H2_Å": 1.36, "bonded": "O to 3 Rh; H to 1 Rh"}, "after": {"eV_against_the_top_on_the_structures_mesh": -1.25, "parting_O1–H2_Å": 2.85, "bonded": "O to 3 Rh; H to 3 Rh"}}, "at_the_top": {"bonds_to_the_slab_Å": {"O1–Rh(s)": [2.02, 2.04, 2.39], "H2–Rh(s)": [1.85]}, "bader_charge_e": -0.57, "bader_charges_e": {"O1": -0.78, "H2": 0.21}, "work_function_eV": {"clean": 5.43, "with_it": 5.56}, "d_band_centre_of_the_bonded_atoms_when_clean_eV": -1.77, "largest_move_of_a_slab_atom_Å": 0.07, "wavenumbers_cm-1": "1332i 128 311 471 478 985", "structure_Å": "O1 0.00 0.00 1.45; H2 -1.15 -0.72 1.29; Rh(s) 0.37 -1.41 0.03; Rh(s) -1.04 1.01 0.03; Rh(s) 1.68 0.96 0.05; Rh(s) -2.37 -1.37 0.07"}}, "run_times": ["a search for a fragment's poses with the learned potential PET-MAD (66 atoms): 67 s on 16 vCPUs (AMD EPYC).", "a search for a step's saddles with the learned potential PET-MAD (66 atoms): 417 s on 16 vCPUs (AMD EPYC).", "rev-vdW-DF2 search for a saddle and its ends in our DFT code, with the learned potential PET-MAD choosing the steps (66 atoms): 539 s on 16 vCPUs (AMD EPYC).", "rev-vdW-DF2 relaxation of a slab in our DFT code (64 atoms): 27 s on 16 vCPUs (AMD EPYC).", "rev-vdW-DF2 single point on a slab in our DFT code, with a search for lower electronic states, 3 runs (64 to 66 atoms): 21 to 279 s each on 16 vCPUs (AMD EPYC).", "r²SCAN+rVV10 single point on a slab in our DFT code, with a search for lower electronic states, 2 runs (64 to 66 atoms): 103 to 110 s each on 16 vCPUs (AMD EPYC).", "optB88-vdW single point on a slab in our DFT code, with a search for lower electronic states, 2 runs (64 to 66 atoms): 32 to 43 s each on 16 vCPUs (AMD EPYC).", "RPBE single point on a slab in our DFT code, with a search for lower electronic states, 2 runs (64 to 66 atoms): 26 to 30 s each on 16 vCPUs (AMD EPYC).", "searches for saddles and their ends with a learned potential, and not DFT (66 atoms): 14 s on one shared H100.", "rev-vdW-DF2 force constants of an adsorbate by finite differences in our DFT code (66 atoms): 152 s on 16 vCPUs (AMD EPYC)."]}